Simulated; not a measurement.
{"formula": "MgWO4", "space_group": "P2/c", "property": "point defect", "of": {"defect": "Mg on W's site"}, "method": {"name": "HSE06 supercell at one k-point, with the atoms held where r²SCAN left them after a search in PBEsol, and corrected for its size", "program": "VASP 6.6.1, with our DFT code for the band gap and the permittivities, and pydefect 0.10.1 for the correction", "known_error": "This sort of defect wasn't checked systematically, but donors' levels deeper than 0.1 eV were 0.3 eV from measured ones on average, and anion vacancies' 0.5 eV."}, "notes": ["Charges from +4 to −4 were calculated, in a supercell of 96 atoms whose images lie 11.0 Å apart. There, at one mean-value k-point, away from Γ, VASP relaxed 35 defect structures with PBEsol, and then, with r²SCAN, the best at each charge that the defect held. A relaxation stops, often at its first step in the second functional, once it is predicted to gain under 4 meV more in the first or 8 meV in the second, and that gain is counted. One that runs out of steps may have up to 50 meV left. The size correction (after Kumagai and Oba) uses a static permittivity of 10.9 to 18.2 by axis.", "The remaining notes are on the crystal's structure and ground state.", "In a wide-gap oxide of Ti, V, Nb, Ta, Mo or W, the gap in r²SCAN is typically 0 to 15% below the measured edge of absorption, by our tests."], "caution": "Some of these results are doubtful; see the notes after them.", "values": {"stable_charges": null, "transition_levels": null}, "structure": {"cell": {"a": 4.685, "b": 5.687, "c": 4.923, "beta": 90.5}, "sites": [["Mg", "2e", 0, 0.1713, 0.25], ["W", "2f", 0.5, 0.6827, 0.25], ["O", "4g", 0.243, 0.1229, 0.5995], ["O", "4g", 0.284, 0.3926, 0.0633]], "relaxed_in": "r²SCAN", "starting_structure": "a measured one from the Crystallography Open Database"}, "ground_state": {"method": "r²SCAN", "program": "our DFT code", "energy_above_hull_meV_per_atom": 0, "magnetic_order": "none"}, "notes_on_the_results": {"notes": ["VASP then ran HSE06 on nine of the defect's structures and on the perfect cell, with the atoms held. Those are the states that were stable in r²SCAN or might become so, and the hybrid hasn't tested any other charge. The valence-band top is the perfect cell's highest level, moved by r²SCAN's step from its k-point to the true top, and the gap of 4.8 eV is HSE06's by our DFT code. These values leave out spin–orbit coupling, which narrows the ground state's gap by 0.02 eV.", "Its levels in HSE06 aren't settled, since not every run finished soundly.", "Counting from the valence-band top, the study from r²SCAN's energies, in the same gap, has (+4/+3) at 0.85 eV; (+3/+1) at 0.97 eV; (+1/0) at 1.55 eV; (0/−1) at 1.64 eV; (−1/−2) at 1.94 eV; (−2/−3) at 3.29 eV; (−3/−4) at 3.68 eV.", "These further numbers aren't settled. By HSE06's own states, at +4, +3, +2, +1, 0, −1, −2 and −4, (+4/+3) lies 1.02 eV above the valence-band top, (+3/+1) lies 1.06 eV above the valence-band top, (+1/0) lies 1.51 eV above the valence-band top, (0/−1) lies 1.65 eV above the valence-band top, (−1/−2) lies 2.14 eV above the valence-band top and (−2/−4) lies 1.31 eV below the conduction-band bottom.", "The remaining notes are on the crystal's structure and ground state.", "Only estimates put some other structures of this formula higher, so one may still be lower. They rest partly on a stored DFT result in our DFT code's r²SCAN, and partly on a structure that a learned potential relaxed, and DFT didn't."]}, "run_times": {"this_property": ["Our DFT code, r²SCAN single point (12 atoms, 72 k-points): 5 s on 4 vCPUs (AMD EPYC).", "Our DFT code, HSE06 single point with band energies (12 atoms, 48 k-points, bands at 4 k-points): 36 s on 16 vCPUs (AMD EPYC).", "Our DFT code, r²SCAN single point with band energies (12 atoms, 160 k-points, bands at 4 k-points): 8 s on 4 vCPUs (AMD EPYC).", "Our DFT code, r²SCAN DFPT Γ-point phonons, permittivity and Born charges with their ground state (12 atoms, 72 k-points, further k-points of its own for the field's response): 18 s on 16 vCPUs (AMD EPYC).", "pydefect, finite-size charge corrections, 45 runs: 2 to 4 s each on 4 vCPUs, summing to 2.1 min.", "Its runs, timed or not, include those on the perfect crystal, and the semilocal search for the defect's structures."]}}